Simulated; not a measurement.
{"formula": "Co2FeAl", "space_group": "P4/mmm", "property": "electric field gradients and quadrupole couplings", "method": {"name": "r²SCAN", "program": "dft", "known_error": "In our tests on 74 crystals, none a known magnet or with a U, 83 quadrupole couplings lay typically 10% from the measured ones, but small ones can be far off, and in four salts with nearly degenerate d orbitals Fe's Mössbauer splittings were mostly 1.6 to 3 times too large."}, "notes": ["The gradients are for atoms at rest. Vzz is the tensor's principal value of largest size. A coupling is the size of eQVzz/h, for the isotope's tabulated quadrupole moment Q (Stone, IAEA, INDC(NDS)-0833, 2021).", "The gradients are those of the magnetic state, whose order, uneven filling of the orbitals or slight distortion can give a site a gradient or an asymmetry that the structure's symmetry forbids. Where it makes a site's atoms differ, the largest is given. An NQR line leaves out the hyperfine field of that order, which would split it.", "The remaining notes are on the crystal's structure and ground state.", "r²SCAN puts the magnetic metals Cr, Fe and Co too low in energy beside many of their compounds, so one that has been made can seem unstable, most of all where that element is among its competing phases.", "r²SCAN can give a metal moments that are too large, or that the real one lacks, and can choose the wrong order."], "caution": "Some of these results are doubtful; see the notes after them.", "values": {"sites": {"Co": {"Vzz_1e21_V_per_m2": -0.85, "asymmetry": 0.81, "isotope": "59Co", "quadrupole_coupling_size_MHz": 8.64, "highest_NQR_line_MHz": 1.72}, "Fe": {"Vzz_1e21_V_per_m2": -1.38, "asymmetry": 0.0}, "Al": {"Vzz_1e21_V_per_m2": 0.42, "asymmetry": 0.0, "Vzz_axis": "along c", "isotope": "27Al", "quadrupole_coupling_size_MHz": 1.5, "highest_NQR_line_MHz": 0.451}}}, "structure": {"cell": {"a": 3.983, "c": 2.865}, "sites": [["Co", "2e", 0, 0.5, 0.5], ["Fe", "1a", 0, 0, 0], ["Al", "1c", 0.5, 0.5, 0]], "relaxed_in": "r²SCAN", "starting_structure": "a calculated one from the Open Quantum Materials Database"}, "ground_state": {"method": "r²SCAN", "program": "dft", "energy_above_hull_meV_per_atom": 31, "magnetic_order": "ferromagnetic"}, "notes_on_the_results": {"notes": ["By Löwdin's projections, Al's p orbital along the axis of Vzz holds 0.80 electrons, and the two across it 0.94 each on average. These counts move charge from anions to cations, so they compare only between sites with like neighbours, and to about 0.03 electron. In our tests an imbalance of under 0.2 electron followed the gradient poorly.", "At Co and Fe, a coarser mesh of k-points may change the gradient by up to a quarter, or by 0.04 × 10²¹ V/m² where it is small.", "Where the asymmetry is near 1, Vzz's sign and axis say little.", "The remaining notes are on the crystal's structure and ground state.", "The crystal lies 31 meV per atom above another structure of this formula, one from the Materials Project in space group Fm-3m."]}, "run_times": {"this_property": ["r²SCAN single point with electric field gradients, 2 runs (4 atoms, spin-polarised): 27 s (8,550 k-points) and 65 s (21,168 k-points) on 16 vCPUs (AMD EPYC).", "r²SCAN single point (4 atoms, 4,608 k-points, spin-polarised): 94 s on 4 vCPUs (Intel Xeon).", "Together these used 31 vCPU-minutes."]}}